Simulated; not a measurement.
{"material": "amorphous Si₂N₂O", "defect": "Gd in place of Si", "method": "These results are calculated by density functional theory, in the hybrid HSE06 unless a key names another functional. The film is modelled by 6 periodic cells, with no surface, which were chosen from 32 for a low energy, a wide gap and few dangling bonds. First the learned potential PET-MAD-S 1.6 quenched 1 from the melt at about 60 K/ps, with springs to keep hot anions from pairing; learned NEP potentials quenched 5 from the melt at about 4 K/ps and a chosen density, with springs against gas molecules, and the learned PET-MAD-S 1.6 annealed those. r²SCAN then aged each by keeping whichever of over 100 local disturbances lowered it, and r²SCAN+rVV10 relaxed it to zero stress. Plain r²SCAN then relaxed its atoms once more. Each site is a random Si atom of a cell. The film only relaxes about the defect, and isn't melted or annealed with it, so an impurity that was there during growth may be bonded otherwise. Our plane-wave PAW DFT code relaxed each charge at fixed volume and spin, first in r²SCAN (500 eV) from distorted starts and from the neighbouring charges' structures, and then in HSE06 (450 eV) from the best of those, at the k-point (¼, ¼, ¼), with Γ too for the band edges. Spin–orbit coupling and zero-point motion are left out. Charged cells have Kumagai and Oba's correction, and vertical levels that of Gake et al., both in our own code, with the film's dielectric constants from perturbation theory in r²SCAN, at Γ in one to three of its cells.", "known_error": "In our tests, mostly on vacancies, H and main-group guests in oxides and nitrides, a site's thermodynamic level in HSE06 moved by 0.05 eV in VASP at the same structures (root mean square), by 0.2 in a cell four times as large, and by 0.2 with 60% more starts, which moved a mean of six sites by 0.1. Most hardly moved, and a few by 1 eV or more. Those starts moved HSE06's vertical levels by 0.4 eV, and formation energies in both HSE06 and r²SCAN by 0.2, apart from two sites in Si₃N₄. Where we compared them, HSE06's gaps of such cells lay from about 1.5 eV under measured ones (SiO₂ and AlN) to about 1 over (Nb₂O₅), so whether a level near an edge is in a real film's gap isn't settled.", "check_against_measurements": "We found no measured level of an identified defect in an amorphous nitride. In HSE06, eleven vertical levels in amorphous oxides were 0.9 eV from measured absorption, photoemission and detrapping energies (root mean square), which misses our bar of 0.6, though an absorption also has the attraction that these leave out. The error in a change was 1.2 eV, against 2.1 for predicting none. HSE06's thermodynamic levels in two silicate glasses failed against redox potentials in melts: under 80% of pairs were in order, and changes were worse than predicting none. A melt compensates each charge and these cells don't, and the errors follow the defect's charge, by about 1 eV for each unit.", "warnings": ["Where a relaxed state has an unpaired hole on the film's anions, its spin was only tried parallel to the 4f shell's."], "definitions": "A level is the Fermi level at which two relaxed charges are equal in energy, whatever barrier lies between them. A vertical level keeps the atoms of its first charge, and has no attraction between electron and hole. Each method's edges are its own highest filled and lowest empty levels of the same cell with nothing added. They can be tail states, and they and the film's own traps can lie on the miscoordinated atoms that a fast quench leaves. U is the level at which a charge gains an electron less that at which it loses one. It is given only at sites where every carrier is on or beside the defect, and the spin on the Gd changes in both steps with no bond between anions made or broken, so its mean needn't be the difference of the mean levels. A carrier counts as spread if under about half of it lies in a sphere of 15 atoms' volume. So small a cell can't hold a shallow, hydrogen-like state. A state with no unpaired electron is spin-restricted. Each method has its own state of each charge, which is the lowest that it found, except that one with a spread carrier has to be 0.7 eV lower to count, and one with a carrier trapped elsewhere 0.5 eV. Charges that weren't tried can be lower, as the film itself can trap further carriers. A bond is any contact within 0.45 Å of the covalent radii's sum that no third atom bridges at over 80°. Formation energies have the Fermi level at the method's own valence edge, and exchange atoms with hcp Gd and Si. They leave out what the glass itself gained, where undoing the defect shows a gain. If the Gd held all the change, its formal valence would be the charge plus 4. An atom's spin or share is that in its Voronoi cell.", "charges_tried": ["0", "−1"], "site": "5 of 6", "place_angstrom": [10.83, 2.22, 8.73], "bonds_of_the_Si_that_was_there_in_r2scan": "O at 1.65, N at 1.68, N at 1.69, N at 1.83 Å", "the_host_cells_atoms_by_number_of_bonds_in_r2scan": {"N": {"2": 1, "3": 41, "4": 2}, "O": {"2": 22}, "Si": {"4": 43, "5": 1}}, "structure_before_relaxing_made_from_the_r2scan_host": {"lattice_angstrom": [[11.337, 0.254, -0.166], [0.25, 10.984, -0.148], [-0.163, -0.148, 10.613]], "positions_angstrom": {"N1": [8.77, 9.13, 2.86], "N2": [8.17, 6.69, 4.06], "N3": [2.21, 6.44, 2.21], "N4": [10.74, 3.15, 1.56], "N5": [10.92, 9.67, 0.27], "N6": [0.51, 2.91, 10.1], "N7": [9.17, 7.46, 9.51], "N8": [11.46, 5.09, 3.51], "N9": [9.17, 4.62, 10.14], "N10": [5.64, 9.97, 2.73], "N11": [2.77, 4.83, 10.33], "N12": [8.68, 7.69, 6.68], "N13": [3.48, 1.18, 2.65], "N14": [6.34, 8.63, 5.38], "N15": [10.79, 10.63, 2.88], "N16": [7.32, 0.22, 6.13], "N17": [9.13, 4.55, 5.44], "N18": [8.39, 0.29, 0.86], "N19": [7.36, 4.24, 8.06], "N20": [2.13, 9.41, 2.17], "N21": [6.39, 2.25, 1.66], "N22": [6.63, 4.73, 0.22], "N23": [3.69, 10.61, 0.24], "N24": [2.83, 3.4, 8.26], "N25": [6.66, 5.74, 5.85], "N26": [4.66, 9.15, 8.93], "N27": [-0.02, 8.02, 7.86], "N28": [7.24, 9.33, 8.19], "N29": [7.6, 2.59, 5.81], "N30": [10.2, 1.32, 5.37], "N31": [10.31, 1.21, 9.96], "N32": [4.44, 4.2, 2.03], "N33": [9.78, 2.94, 7.61], "N34": [3.45, 2.3, 0.21], "N35": [5.73, 0.41, 10.11], "N36": [-0.3, 5.66, 1.09], "N37": [4.19, 8.08, 0.94], "N38": [4.15, 10.43, 4.59], "N39": [1.0, 0.55, 1.45], "N40": [5.65, 1.64, 4.31], "N41": [7.08, 4.03, 3.27], "N42": [8.21, 1.09, 3.54], "N43": [3.41, 0.74, 8.56], "N44": [2.04, 3.66, 2.07], "O45": [8.64, 6.83, 1.38], "O46": [0.62, 1.98, 3.82], "O47": [2.84, 9.79, 6.75], "O48": [6.75, 6.8, 8.35], "O49": [4.02, 7.91, 3.65], "O50": [6.67, 9.06, 0.22], "O51": [5.06, 2.29, 6.97], "O52": [0.52, 1.46, 7.72], "O53": [2.27, 8.54, 9.3], "O54": [2.73, 1.44, 6.12], "O55": [5.36, 10.58, 6.89], "O56": [0.43, 7.13, 10.02], "O57": [11.25, 7.84, 2.88], "O58": [0.29, 3.57, 5.98], "O59": [11.05, 6.5, 5.73], "O60": [10.46, 8.98, 5.14], "O61": [1.41, 10.69, 4.75], "O62": [4.72, 5.31, 7.98], "O63": [9.66, 9.9, 8.8], "O64": [2.25, 6.2, 8.05], "O65": [7.69, 2.3, 9.94], "O66": [6.42, 7.59, 2.35], "Si67": [3.5, 2.73, 1.89], "Si68": [10.39, 7.86, 6.36], "Si69": [8.01, 7.57, 2.63], "Si70": [0.58, 3.35, 2.93], "Si71": [7.11, 1.43, 0.35], "Si72": [10.76, 5.04, 5.11], "Si73": [2.3, 3.22, 9.9], "Si74": [8.93, 10.81, 2.35], "Si75": [6.29, 5.47, 7.53], "Si76": [9.74, 10.73, 10.17], "Si77": [7.59, 3.95, 9.79], "Si78": [2.58, -0.01, 1.77], "Si79": [4.69, 0.44, 3.59], "Si80": [3.08, 7.94, 2.29], "Si81": [6.16, 4.05, 1.64], "Si82": [10.33, 8.99, 3.55], "Si83": [6.17, 1.63, 5.98], "Si84": [8.44, 3.68, 6.85], "Si85": [0.15, 1.75, 0.7], "Si86": [1.32, 7.36, 8.69], "Si87": [10.75, 4.36, 0.34], "Si88": [8.49, 1.17, 5.27], "Si89": [0.49, 6.15, 2.53], "Si90": [9.52, 6.41, 0.11], "Si91": [6.78, 9.85, 6.6], "Si92": [10.94, 2.48, 6.42], "Si93": [6.19, 9.74, 9.46], "Si94": [2.82, 10.85, 5.51], "Si95": [7.42, 7.27, 5.51], "Si96": [6.92, 2.29, 3.3], "Si97": [4.01, 0.77, 10.15], "Si98": [7.69, 5.04, 4.53], "Si99": [-0.05, 0.58, 4.32], "Si100": [3.54, 8.89, 10.19], "Si101": [3.5, 2.04, 7.45], "Si102": [8.02, 7.8, 8.29], "Si103": [5.09, 9.05, 4.19], "Si104": [0.59, 9.96, 1.65], "Si105": [10.56, 8.5, 9.36], "Si106": [3.0, 5.06, 1.48], "Si107": [4.04, 10.19, 7.76], "Si108": [3.27, 5.05, 8.63], "Si109": [5.71, 8.76, 1.49], "Gd110": [10.83, 2.22, 8.73]}}, "gap_in_hse06_ev": 4.71, "gap_in_r2scan_ev": 3.81, "levels": [{"charges": "0/−1", "above_valence_edge_in_hse06_ev": 0.84, "below_conduction_edge_in_hse06_ev": 3.87, "above_valence_edge_in_r2scan_ev": 0.35, "notes_on_hse06": ["Here the spin changes on the atoms beside the Gd, and hardly on the Gd itself."]}], "vertical_levels": [{"from_charge": "0", "to_charge": "−1", "above_valence_edge_in_hse06_ev": 2.01, "below_conduction_edge_in_hse06_ev": 2.71}], "states_in_hse06": [{"charge": "0", "unpaired_electrons": 8, "carriers": "on or beside the defect", "lowest_of_the_charges_tried_at_fermi_levels": "below 0.84 eV", "formation_energy_in_r2scan_ev": -0.29, "bonds_of_the_added_Gd": "O at 2.13, N at 2.32, O at 2.37, N at 2.38, N at 2.72, N at 2.75 Å", "atoms_with_most_spin": [{"atom": "Gd110", "spin": 6.99}, {"atom": "N33", "spin": 0.81, "from_the_added_atom_angstrom": 2.8, "bonds": "Si at 1.74, Si at 1.74, Gd at 2.75 Å"}], "other_minima": [{"uncorrected_energy_over_this_in_hse06_ev": -0.17, "unpaired_electrons": 8, "carriers": "some trapped elsewhere in the film"}], "unpaired_electrons_tried_in_either_method": [8], "starts": {"HSE06": 3, "r²SCAN": 12}, "largest_force_ev_per_angstrom": 0.021, "relaxed_positions_of_atoms_that_moved_over_0.15_angstrom": {"N4": [10.87, 3.13, 1.31], "N6": [0.54, 3.11, 9.8], "N27": [0.01, 8.2, 7.84], "N30": [10.06, 0.89, 5.49], "N31": [10.35, 1.03, 9.75], "N33": [9.77, 2.72, 7.61], "O46": [0.35, 2.01, 3.84], "O47": [2.74, 9.93, 6.8], "O52": [0.87, 1.47, 7.73], "O54": [2.87, 1.51, 6.06], "O56": [0.4, 7.01, 9.89], "O58": [0.33, 3.91, 6.67], "O64": [2.36, 6.31, 8.06], "Si72": [10.85, 5.0, 5.29], "Si85": [0.14, 1.73, 0.36], "Si87": [10.85, 4.4, 0.18], "Si92": [11.46, 3.11, 7.75], "Si99": [-0.17, 0.59, 4.42], "Gd110": [10.76, 0.16, 7.57]}}, {"charge": "−1", "unpaired_electrons": 7, "carriers": "on or beside the defect", "lowest_of_the_charges_tried_at_fermi_levels": "above 0.84 eV", "formation_energy_in_r2scan_ev": 0.06, "correction_included_in_hse06_ev": -0.02, "bonds_of_the_added_Gd": "O at 2.14, N at 2.30, N at 2.33, O at 2.38, N at 2.46, N at 3.01 Å", "atoms_with_most_spin": [{"atom": "Gd110", "spin": 6.99}], "unpaired_electrons_tried_in_either_method": [7], "starts": {"HSE06": 1, "r²SCAN": 14}, "largest_force_ev_per_angstrom": 0.028, "relaxed_positions_of_atoms_that_moved_over_0.15_angstrom": {"N4": [10.85, 3.14, 1.36], "N6": [0.54, 3.08, 9.86], "N30": [10.04, 0.85, 5.42], "N31": [10.31, 1.02, 9.86], "N33": [9.75, 2.72, 7.65], "O46": [0.38, 2.01, 3.85], "O52": [0.84, 1.48, 7.74], "O56": [0.41, 7.0, 9.91], "O58": [0.36, 3.95, 6.64], "Si72": [10.84, 5.01, 5.29], "Si84": [8.56, 3.53, 6.82], "Si85": [0.14, 1.74, 0.39], "Si87": [10.85, 4.38, 0.19], "Si92": [11.36, 3.1, 7.67], "Gd110": [10.52, 0.39, 7.63]}}]}